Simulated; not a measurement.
{"formula": "RaMnH9", "space_group": "P6_3/mmc", "property": "electric field gradients and quadrupole couplings", "method": {"name": "r²SCAN", "program": "dft", "known_error": "In our tests on 74 crystals, 83 quadrupole couplings of various elements lay typically 10% from the measured ones, and within 25% four times in five, though small ones can be far off."}, "notes": ["The gradients are for atoms at rest. Vzz is the tensor's principal value of largest size. A coupling is the size of eQVzz/h, for the isotope's tabulated quadrupole moment Q (Stone, IAEA, INDC(NDS)-0833, 2021). A site's number counts its element's sites in the structure's order.", "We haven't compared a gradient at Ra with measurement, so the known error doesn't cover it.", "Our tests had no ²H.", "The values leave out spin–orbit coupling.", "The remaining notes are on the crystal's structure and ground state.", "Nearly all the compounds of Ra from which the hull is built are copies of like elements' compounds, so a missing competing phase is likelier than usual.", "The gap in r²SCAN is typically 20 to 30% too narrow, by our tests."], "structure": {"cell": {"a": 5.143, "c": 9.605}, "sites": [["Ra", "2a", 0, 0, 0], ["Mn", "2c", "1/3", "2/3", 0.25], ["H", "6h", 0.1644, 0.3288, 0.25], ["H", "12k", 0.4585, 0.917, 0.1394]], "relaxed_in": "r²SCAN", "starting_structure": "a guess, made by putting other elements into another crystal's structure, with its cell estimated from like compounds, by learned potentials and a fit to DFT's volumes"}, "values": {"sites": {"Ra": {"Vzz_1e21_V_per_m2": -7.12, "asymmetry": 0.0}, "Mn": {"Vzz_1e21_V_per_m2": 0.51, "asymmetry": 0.0, "Vzz_axis": "along c", "isotope": "55Mn", "quadrupole_coupling_size_MHz": 4.11, "highest_NQR_line_MHz": 1.23}, "H1": {"Vzz_1e21_V_per_m2": 1.44, "asymmetry": 0.21, "isotope": "2H", "quadrupole_coupling_size_MHz": 0.099, "highest_NQR_line_MHz": 0.08}, "H2": {"Vzz_1e21_V_per_m2": 1.23, "asymmetry": 0.15, "isotope": "2H", "quadrupole_coupling_size_MHz": 0.085, "highest_NQR_line_MHz": 0.067}}}, "ground_state": {"method": "r²SCAN", "program": "dft", "energy_above_hull_meV_per_atom": 0, "magnetic_order": "none"}, "notes_on_the_results": {"notes": ["By Löwdin's projections, Mn's d orbitals hold 6.18 electrons, and dxy + dx²−y² − (dxz + dyz)/2 − dz² is 0.00, with z along the axis of Vzz. These counts move charge from anions to cations, so they compare only between sites with like neighbours, and to about 0.03 electron. A positive imbalance makes Vzz more positive, but uneven p orbitals, which aren't counted, often outweigh it."]}, "run_times": {"this_property": ["r²SCAN single point with electric field gradients (22 atoms, 196 k-points): 13 s on 4 vCPUs (Intel Xeon).", "r²SCAN single point (22 atoms, 196 k-points): 23 s on 4 vCPUs (Intel Xeon).", "Together these used 2.4 vCPU-minutes."]}}